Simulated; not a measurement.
{"formula": "In2TeS2", "space_group": "I4_1md", "property": "vacancy", "of": {"defect": "Te vacancy", "charge": 0}, "method": {"name": "r²SCAN+rVV10 supercell, relaxed in a fixed cell", "program": "dft", "known_error": "In 25 pure metals the vacancy's energy was 0.3 eV from the measured one on average and up to 1.1 eV off, and five vacancies other than O's in compounds with a gap were 0.2 to 1.1 eV too low; no alloy or metallic compound was checked, and of magnetic compounds only two oxides, whose O vacancies were 0.3 and 0.9 eV too high."}, "notes": ["It is in a supercell of 60 atoms that repeats every 13.1 Å.", "In the compound the chemical potential of Te is at most its element's, and wherever it is lower, the vacancy costs less by as much.", "Only the neutral defect was calculated, though in a crystal with a gap a charged one may cost less.", "The values leave out spin–orbit coupling.", "The remaining notes are on the crystal's structure and ground state.", "The gap in r²SCAN+rVV10 is typically 20 to 30% too narrow, by our tests."], "values": {"formation_energy_with_its_atom_put_in_its_element_eV": 1.58, "the_same_with_no_atom_moved_eV": 2.38, "element_as": "trigonal Te (space group P3_121)", "change_of_net_moment_muB": 0.0}, "structure": {"cell": {"a": 7.53, "c": 10.926}, "sites": [["In", "8b", 0, 0.2286, 0], ["Te", "4a", 0, 0, 0.5843], ["S", "8b", 0, 0.2555, 0.2255]], "relaxed_in": "r²SCAN+rVV10", "starting_structure": "a calculated one, made by putting other elements into a structure from the Materials Project or the Crystallography Open Database and relaxing it with the learned potential PET-OMat"}, "ground_state": {"method": "r²SCAN+rVV10", "program": "dft", "energy_above_hull_meV_per_atom": 35, "magnetic_order": "none"}, "notes_on_the_results": {"notes": ["Relaxing moves the nearest atoms: 2 In by 0.40 Å inwards on average. The only distance that shortens by 0.4 Å or more, to under 3.6 Å, is In–In, from 4.09 to 3.01 Å.", "The crystal's gap in r²SCAN+rVV10 is 2.01 eV, and the vacancy leaves no level deep in it, and no free electrons or holes. Its filled levels lie in the valence band or near it, so any electrons that it frees lie that low, which doesn't rule out a deep donor.", "A learned potential (PET-OMat) gave DFT its first guess, and found no other low minimum by pushing the atoms around this vacancy. From the undistorted crystal, DFT reached the same energy."]}, "run_times": {"this_property": ["The learned potential PET-OMat, relaxations of a supercell with a vacancy (59 atoms, 1 defect position): 55 s on 16 vCPUs (Intel Xeon).", "r²SCAN+rVV10 relaxation in a fixed cell, 3 runs (8 k-points): from 57 s (60 atoms, 6 steps) to 75 s (59 atoms, 7 steps) on 16 vCPUs (AMD EPYC), summing to 3.4 min.", "r²SCAN+rVV10 single point, 6 runs (59 atoms, 8 k-points): from 23 s to 68 s (spin-polarised) on 16 vCPUs (AMD EPYC), summing to 4.9 min.", "r²SCAN+rVV10 single point, 2 runs (10 atoms, 48 k-points): 15 to 16 s each on 4 vCPUs (AMD EPYC).", "Together these used 2.5 vCPU-hours.", "Its runs, timed or not, include those on the perfect crystal, but not any shared ones behind its element's energy."]}}